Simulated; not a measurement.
{"material": "P-31m Ta₂N(0001) on I4/mmm MoSi₂(110)", "family": "joints between two conductors", "design": {"substrate": "MoSi2", "film": "Ta2N", "fit": 1}, "method": "One abrupt interface between two stoichiometric slabs in vacuum, at 0 K, with the film strained to the substrate. Indices are on the axes of each space group's standard setting. Each crystal was relaxed beforehand in r²SCAN+rVV10 in VASP. The learned potential PET-MAD ranked its faces and endings, and with D3 chose the arrangement, and but for magnetic metals and some other magnets set the film's thinning and inner displacements and each slab's far face, which DFT holds as they are. r²SCAN+rVV10 in our DFT code (PAW, 480 eV, dipole correction) relaxed up to 6 Å on each side of the interface, and the same atoms of each slab alone, for up to three pairs of endings. The values are those of the pair with the highest work of separation less the cost of its two cuts, which is the potential's less what the bare slabs gain in DFT.", "check_against_measurements": {"summary": "The works were compared with published values for 30 pairs. The 6 pairs of solid elements, whose values rest on estimated surface energies, were 0.27 J/m² off (root mean square), but the 24 of a metal on a carbide, nitride or boride, mostly measured as liquid drops and then raised by 28% (the median by which the solid metals' calculated surface energies exceed their liquids' measured surface tensions), were 1.3 J/m² too high on average, and their differences hardly beat predicting none (1.15 against 1.26 J/m²). The work functions of 41 faces, nearly all of elements, were 0.31 eV off, and 0.11 eV too low on average. Works between other compounds, and the distance, are unchecked. About a fifth of the library was added after this comparison: most of its magnets, ordered alloys and semimetals, every crystal of over 24 atoms, and those with Pr, Nd or a noble gas.", "properties": {"work of separation": {"bar": "missed, with an error in a change of 1.18 J/m², against a bar of 0.45 and 1.44 for predicting no change", "least_change_taken_as_resolved": "1.45 J/m²"}, "contact potential": {"bar": "missed, with an error in a change of 0.41 eV, against a bar of 0.30 and 0.82 for predicting no change", "least_change_taken_as_resolved": "0.45 eV"}}}, "warnings": ["Nothing tests how far the two crystals would react in time, or whether this interface could be grown. Other faces, endings or oxygen contents can give very different values."], "substrate": {"formula": "MoSi2", "space_group": "I4/mmm", "lattice_lengths_A": [3.198, 3.198, 7.817], "face": "(110)", "cells_in_the_ending": 1, "outer_planes_before_relaxing": "MoSi₂, MoSi₂ at 2.3 Å", "on_the_relaxed_bare_face": "each element's outermost atom lies at a depth of 0.0 Å for Si and 0.1 Å for Mo", "bare_work_function_eV": 4.17}, "film": {"formula": "Ta2N", "space_group": "P-31m", "lattice_lengths_A": [5.279, 5.279, 4.923], "face": "(0001)", "cells_in_the_ending": 1, "outer_planes_before_relaxing": "Ta₃, N at 1.2 Å, Ta₃ at 2.4 Å", "on_the_relaxed_bare_face": "each element's outermost atom lies at a depth of 0.0 Å for Ta and 1.2 Å for N", "note": "The lattice lengths are the unstrained crystal's, and the bare levels the strained film's.", "bare_work_function_eV": 4.99}, "fit": "3 cells of Ta₂N(0001) on 4 of MoSi₂(110), with [01-10] along [1-11], in 70.7 Å² and 153 atoms; the film is strained by −1.1% and −1.3% in the plane and +1.5% along its normal", "values": {"work_of_separation_J_per_m2": 5.13, "shortest_distance_across_A": 2.5, "contact_potential_eV": 0.81}, "standard_errors": {}, "definitions": {"work_of_separation_J_per_m2": "The energy to part the interface into two relaxed slabs, with the film still strained.", "shortest_distance_across_A": "The shortest distance between an atom of the substrate and one of the film.", "contact_potential_eV": "The film's work function less the substrate's, on the bare faces that join."}, "search": ["the learned potential PET-MAD, with D3's dispersion, relaxed 30 placings of 3 pairs of endings, and has a work of separation of 5.54 J/m² for this one", "MoSi₂ ends, before relaxing and in one cell of its face, in MoSi₂, MoSi₂ at 2.3 Å", "Ta₂N ends, before relaxing and in one cell of its face, in Ta₃, N at 1.2 Å, Ta₃ at 2.4 Å"], "other_endings": ["in the same DFT with Ta₂N ending in N, Ta₃ at 1.2 Å, N at 2.5 Å (the cut goes through a plane of N₂, and leaves it partly filled, with N), which ranks 1.35 J/m² behind: contact potential +0.70 eV and work of separation 3.53 J/m², with a bare work function of 4.87 eV for Ta₂N and N–Si nearest across (its joined cell's furthest atom, of N, moved 0.45 Å)"], "bonding": "shortest distance across 2.50 Å (Ta–Si, the film's atom first); contacts within 1.17 times their covalent radii and 0.7 Å of both atoms' shortest: Ta–Si 22.6 per nm² at 2.50–3.16 Å, Ta–Mo 9.9 per nm² at 2.55–2.99 Å", "structure": {"cell_A": [[9.031, 0.0, 0.0], [-4.502, 7.829, 0.0], [0.0, 0.0, 40.32]], "symbols": "Mo Si Si Mo Si Si Mo Si Si Mo Si Si Mo Si Si Mo Si Si Mo Si Si Mo Si Si Mo Si Si Mo Si Si Mo Si Si Mo Si Si Mo Si Si Mo Si Si Mo Si Si Mo Si Si Mo Si Si Mo Si Si Mo Si Si Mo Si Si Mo Si Si Mo Si Si Mo Si Si Mo Si Si N N Ta Ta Ta N Ta Ta Ta N N Ta Ta Ta N Ta Ta Ta N N Ta Ta Ta N Ta Ta Ta N N Ta Ta Ta N Ta Ta Ta N N Ta Ta Ta N Ta Ta Ta N N Ta Ta Ta N Ta Ta Ta N N Ta Ta Ta N Ta Ta Ta N N Ta Ta Ta N Ta Ta Ta N N Ta Ta Ta N Ta Ta Ta", "substrate_atoms": 72, "positions_from_the_learned_potential_A": [[1.14, 1.96, 6.76], [-1.14, 3.28, 6.68], [3.41, 0.65, 6.67], [0.0, 0.0, 8.94], [2.25, 1.31, 8.9], [0.02, 2.61, 8.9], [1.13, 1.96, 11.17], [-1.13, 3.27, 11.17], [3.4, 0.65, 11.17], [0.0, 0.0, 13.41], [2.25, 1.32, 13.42], [0.03, 2.6, 13.42], [1.14, 1.97, 15.71], [-1.12, 3.25, 15.67], [3.38, 0.65, 15.68], [4.53, 7.81, 17.85], [2.21, 1.33, 18.17], [0.08, 2.58, 18.12], [-1.11, 5.88, 6.76], [-3.39, 7.19, 6.68], [1.16, 4.56, 6.67], [-2.25, 3.92, 8.94], [0.0, 5.23, 8.9], [-2.24, 6.52, 8.9], [-1.12, 5.87, 11.17], [-3.38, 7.18, 11.17], [1.15, 4.56, 11.17], [-2.25, 3.91, 13.42], [0.01, 5.22, 13.4], [-2.22, 6.51, 13.4], [-1.1, 5.85, 15.64], [-3.4, 7.2, 15.6], [1.15, 4.57, 15.7], [6.77, 3.85, 17.88], [-0.07, 5.17, 18.01], [-2.27, 6.54, 17.62], [5.65, 1.96, 6.76], [3.38, 3.28, 6.68], [7.92, 0.65, 6.67], [4.52, 0.0, 8.94], [6.77, 1.31, 8.9], [4.53, 2.61, 8.9], [5.65, 1.96, 11.17], [3.38, 3.27, 11.17], [7.91, 0.65, 11.17], [4.51, 0.0, 13.42], [6.75, 1.31, 13.4], [4.52, 2.61, 13.4], [5.62, 1.96, 15.64], [3.39, 3.27, 15.7], [7.94, 0.63, 15.6], [-0.05, 7.79, 17.87], [6.81, 1.3, 17.61], [4.52, 2.51, 18.01], [3.4, 5.88, 6.76], [1.13, 7.19, 6.68], [5.67, 4.56, 6.67], [2.27, 3.92, 8.94], [4.52, 5.23, 8.9], [2.28, 6.52, 8.9], [3.4, 5.87, 11.17], [1.13, 7.18, 11.17], [5.66, 4.56, 11.17], [2.26, 3.91, 13.42], [4.51, 5.22, 13.42], [2.28, 6.51, 13.42], [3.41, 5.88, 15.66], [1.13, 7.17, 15.67], [5.66, 4.56, 15.68], [2.34, 4.05, 17.88], [4.6, 5.26, 18.05], [2.25, 6.62, 18.05], [5.05, 1.85, 33.65], [2.04, 7.07, 33.64], [2.01, 5.35, 32.67], [8.05, 0.08, 32.67], [5.07, 0.13, 32.67], [-0.98, 1.85, 31.41], [0.53, 6.2, 30.21], [3.54, 6.2, 30.21], [6.54, 0.98, 30.22], [5.04, 1.85, 28.96], [2.04, 7.07, 28.96], [2.03, 5.33, 27.69], [8.05, 0.11, 27.69], [5.04, 0.11, 27.69], [-0.98, 1.85, 26.46], [0.53, 6.2, 25.23], [3.54, 6.2, 25.23], [6.54, 0.98, 25.24], [5.04, 1.85, 23.98], [2.04, 7.07, 23.98], [2.05, 5.32, 22.74], [8.02, 0.13, 22.7], [5.02, 0.09, 22.72], [-1.0, 1.87, 21.49], [0.69, 6.22, 20.25], [3.56, 6.21, 20.27], [6.62, 1.0, 20.05], [0.53, 4.46, 33.65], [2.03, 1.85, 33.64], [2.0, 0.13, 32.67], [3.54, 2.69, 32.67], [0.56, 2.74, 32.67], [3.54, 4.46, 31.41], [0.52, 0.98, 30.21], [3.53, 0.98, 30.21], [2.03, 3.59, 30.22], [0.53, 4.46, 28.96], [2.03, 1.85, 28.96], [2.02, 0.11, 27.69], [3.54, 2.72, 27.69], [0.53, 2.72, 27.69], [3.54, 4.46, 26.46], [0.51, 0.98, 25.23], [3.53, 0.97, 25.24], [2.03, 3.59, 25.24], [0.52, 4.47, 23.97], [2.03, 1.84, 23.97], [2.04, 0.1, 22.7], [3.55, 2.74, 22.74], [0.5, 2.71, 22.74], [3.53, 4.46, 21.51], [0.57, 1.0, 20.33], [3.72, 1.08, 20.32], [2.0, 3.45, 20.34], [-3.98, 7.07, 33.65], [-2.48, 4.46, 33.64], [6.52, 2.74, 32.67], [-0.97, 5.3, 32.67], [5.08, 5.35, 32.67], [-0.97, 7.07, 31.41], [5.04, 3.59, 30.21], [-0.98, 3.59, 30.21], [-2.48, 6.2, 30.22], [-3.98, 7.07, 28.96], [-2.48, 4.46, 28.96], [6.54, 2.72, 27.69], [-0.97, 5.33, 27.69], [5.05, 5.33, 27.69], [-0.97, 7.07, 26.46], [5.05, 3.6, 25.23], [-0.99, 3.58, 25.22], [-2.48, 6.2, 25.23], [-3.99, 7.09, 23.96], [-2.48, 4.46, 23.95], [6.53, 2.71, 22.68], [-0.99, 5.36, 22.69], [5.03, 5.33, 22.73], [-0.95, 7.08, 21.44], [5.06, 3.69, 20.23], [-0.93, 3.69, 20.31], [-2.39, 6.29, 20.08]], "relaxed_positions_A": [[1.14, 1.96, 6.76], [-1.14, 3.28, 6.68], [3.41, 0.65, 6.67], [0.0, 0.0, 8.94], [2.25, 1.31, 8.9], [0.02, 2.61, 8.9], [1.13, 1.96, 11.17], [-1.13, 3.27, 11.17], [3.4, 0.65, 11.17], [0.0, 0.0, 13.41], [2.25, 1.32, 13.43], [0.02, 2.61, 13.44], [1.14, 1.96, 15.72], [-1.12, 3.26, 15.69], [3.39, 0.65, 15.7], [4.53, 7.83, 17.89], [2.21, 1.28, 18.1], [0.03, 2.58, 18.08], [-1.11, 5.88, 6.76], [-3.39, 7.19, 6.68], [1.16, 4.56, 6.67], [-2.25, 3.92, 8.94], [0.0, 5.23, 8.9], [-2.24, 6.52, 8.9], [-1.12, 5.87, 11.17], [-3.38, 7.18, 11.17], [1.15, 4.56, 11.17], [-2.25, 3.91, 13.43], [0.01, 5.22, 13.41], [-2.23, 6.51, 13.41], [-1.11, 5.85, 15.66], [-3.4, 7.19, 15.62], [1.16, 4.57, 15.75], [6.78, 3.88, 17.91], [-0.06, 5.21, 18.06], [-2.27, 6.54, 17.66], [5.65, 1.96, 6.76], [3.38, 3.28, 6.68], [7.92, 0.65, 6.67], [4.52, 0.0, 8.94], [6.77, 1.31, 8.9], [4.53, 2.61, 8.9], [5.65, 1.96, 11.17], [3.38, 3.27, 11.17], [7.91, 0.65, 11.17], [4.51, -0.0, 13.43], [6.76, 1.31, 13.41], [4.52, 2.61, 13.41], [5.63, 1.96, 15.66], [3.39, 3.28, 15.74], [7.93, 0.64, 15.61], [-0.02, 7.81, 17.9], [6.82, 1.3, 17.66], [4.58, 2.52, 18.05], [3.4, 5.88, 6.76], [1.13, 7.19, 6.68], [5.67, 4.56, 6.67], [2.27, 3.92, 8.94], [4.52, 5.23, 8.9], [2.28, 6.52, 8.9], [3.4, 5.87, 11.17], [1.13, 7.18, 11.17], [5.66, 4.56, 11.17], [2.26, 3.91, 13.44], [4.51, 5.22, 13.44], [2.28, 6.51, 13.44], [3.4, 5.88, 15.68], [1.13, 7.17, 15.7], [5.65, 4.56, 15.7], [2.33, 4.0, 17.94], [4.59, 5.26, 18.08], [2.28, 6.6, 18.06], [5.09, 1.98, 33.66], [2.09, 7.2, 33.66], [2.05, 5.48, 32.69], [8.1, 0.21, 32.69], [5.11, 0.26, 32.68], [-0.93, 1.98, 31.43], [0.58, 6.33, 30.23], [3.59, 6.33, 30.23], [6.59, 1.11, 30.23], [5.08, 1.98, 28.97], [2.08, 7.2, 28.97], [2.08, 5.46, 27.7], [8.09, 0.24, 27.7], [5.08, 0.24, 27.7], [-0.94, 1.98, 26.48], [0.58, 6.32, 25.27], [3.59, 6.33, 25.26], [6.59, 1.1, 25.27], [5.1, 1.97, 24.0], [2.08, 7.2, 24.01], [2.09, 5.46, 22.78], [8.07, 0.24, 22.72], [5.09, 0.23, 22.73], [-0.94, 1.98, 21.52], [0.74, 6.33, 20.31], [3.64, 6.36, 20.33], [6.61, 1.15, 20.14], [0.58, 4.59, 33.66], [2.08, 1.98, 33.66], [2.04, 0.26, 32.69], [3.58, 2.82, 32.69], [0.6, 2.87, 32.68], [3.59, 4.59, 31.43], [0.57, 1.11, 30.23], [3.58, 1.11, 30.23], [2.08, 3.72, 30.23], [0.57, 4.59, 28.97], [2.07, 1.98, 28.97], [2.07, 0.24, 27.7], [3.58, 2.85, 27.7], [0.57, 2.85, 27.7], [3.58, 4.59, 26.48], [0.57, 1.1, 25.26], [3.58, 1.1, 25.26], [2.07, 3.72, 25.27], [0.56, 4.6, 24.01], [2.07, 1.97, 24.01], [2.07, 0.24, 22.72], [3.59, 2.86, 22.78], [0.55, 2.84, 22.79], [3.59, 4.6, 21.57], [0.63, 1.12, 20.36], [3.66, 1.21, 20.33], [2.04, 3.62, 20.45], [-3.93, 7.2, 33.66], [-2.43, 4.59, 33.66], [6.56, 2.87, 32.69], [-0.93, 5.43, 32.69], [5.12, 5.48, 32.68], [-0.92, 7.2, 31.43], [5.09, 3.72, 30.23], [-0.93, 3.72, 30.23], [-2.43, 6.33, 30.23], [-3.94, 7.2, 28.97], [-2.44, 4.59, 28.97], [6.59, 2.85, 27.7], [-0.93, 5.46, 27.7], [5.09, 5.46, 27.7], [-0.93, 7.2, 26.48], [5.1, 3.71, 25.26], [-0.95, 3.71, 25.26], [-2.43, 6.33, 25.25], [-3.94, 7.21, 23.99], [-2.43, 4.58, 23.99], [6.57, 2.84, 22.71], [-0.93, 5.47, 22.71], [5.11, 5.47, 22.75], [-0.9, 7.21, 21.47], [5.13, 3.79, 20.31], [-0.86, 3.79, 20.34], [-2.36, 6.37, 20.15]], "largest_force_eV_per_A": 0.056}, "run_times": ["structure search with the learned potential PET-MAD and D3 (153 atoms): 313 s on 16 vCPUs (AMD EPYC).", "r²SCAN+rVV10 relaxation of a slab in our DFT code, 5 runs (72 to 153 atoms): 76 to 575 s each on 16 vCPUs (Intel Xeon).", "r²SCAN+rVV10 single point of a slab in our DFT code, 5 runs (72 to 153 atoms): 105 to 305 s each on 16 vCPUs (Intel Xeon)."]}